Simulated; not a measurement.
{"formula": "Pa2TeCl8", "space_group": "C2/m", "property": "spin–orbit splittings at the band edges", "method": {"name": "r²SCAN with spin–orbit coupling", "program": "dft", "known_error": "In our tests on 11 semiconductors with no atom heavier than tellurium, r²SCAN's split-off energies were typically 5% under the measured ones (in Carrier and Wei, arXiv:cond-mat/0403409), while its gaps are usually too narrow, and its spin splittings have had only one test against measurement (Sakano et al., arXiv:1205.3005)."}, "notes": ["The bands, and so the gap, were made self-consistent with spin–orbit coupling, with no atom moved.", "The crystal has an inversion, which with time reversal keeps every level twofold, so no band's spins are split.", "Coordinates of k are in the reciprocal axes of the conventional cell.", "The remaining notes are on the crystal's structure and ground state.", "Few compounds of Pa have been made, so a missing competing phase is likelier than usual.", "Where empty 5f levels set the gap, that in r²SCAN+rVV10 can be far narrower than a hybrid functional's, and we haven't tested it against measurement.", "With spin–orbit coupling a gap in r²SCAN+rVV10 is usually too narrow, so it needn't be nearer the real one than the gap without."], "caution": "The crystal's structure or ground state is in some doubt; see the notes after the results.", "values": {"r²SCAN_gap_without_the_coupling_eV": 1.32, "r²SCAN_gap_with_the_coupling_eV": 0.97, "valence_top_at": "near k = (0.53, 0, 0.26)", "conduction_bottom_at": "zone-boundary point k = (0, 1, 0)", "valence_spin_splitting_meV": 0, "valence_spin_splitting_coefficient_α_eV_Å": 0, "conduction_spin_splitting_meV": 0, "conduction_spin_splitting_coefficient_α_eV_Å": 0}, "structure": {"cell": {"a": 7.451, "b": 11.236, "c": 9.18, "beta": 98.57}, "sites": [["Pa", "4i", 0.1386, 0, 0.7189], ["Te", "2a", 0, 0, 0], ["Cl", "4i", 0.2054, 0, 0.4355], ["Cl", "4i", 0.4689, 0, 0.811], ["Cl", "8j", 0.1321, 0.2215, 0.7016]], "relaxed_in": "r²SCAN+rVV10", "starting_structure": "a calculated one from the Alexandria database"}, "ground_state": {"method": "r²SCAN+rVV10", "program": "dft", "energy_above_hull_meV_per_atom": 162, "magnetic_order": "none"}, "notes_on_the_results": {"notes": ["Without the coupling, the conduction edge at the zone-boundary point k = (0.5, 0.5, 0) has three levels within 93 meV. With it, the second pair of levels there lies 147 meV higher than the first, and the third 191 meV higher. The closest fit to one threefold level has a split-off energy of 155 meV. That doesn't count as a value, since they may be unrelated f levels of Pa.", "Without the coupling, the valence edge isn't a threefold level that lies clear of the other bands, so it gets no split-off energy.", "The remaining notes are on the crystal's structure and ground state.", "The crystal's relaxation moved far from the starting structure."]}, "run_times": {"this_property": ["r²SCAN single point, 2 runs (11 atoms): 10 s (24 k-points) and 19 s (100 k-points) on 4 vCPUs (Intel Xeon).", "r²SCAN single point with band energies (11 atoms, 24 k-points, bands at 63 k-points): 10 s on 16 vCPUs (Intel Xeon).", "r²SCAN single point with band energies, 2 runs (11 atoms, 24 k-points): 19 s (bands at 17 k-points) and 21 s (bands at 36 k-points) on 4 vCPUs (Intel Xeon).", "r²SCAN+SOC single point with band energies (11 atoms, 24 k-points, with a search for the band edges over many further k-points): 16 s on 16 vCPUs (Intel Xeon).", "Together these used 12 vCPU-minutes."]}}